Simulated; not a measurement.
{"series": "The step along [001] on W(110)", "what_changes": "the terraces' width", "about": "These values are gathered from the members' own records, and the series may have further members that aren't given here. A pair of members is compared in the methods that have both. The methods disagree on it if two put it in opposite orders, each by more than any stated margin, and it's otherwise too close to tell if one is within that margin. Signs are counted likewise. A percentage is null where the mean size is within the margin. Agreement between methods doesn't show that they're right.", "quantities": [{"quantity": "the step's energy, in meV/Å", "methods_and_checks": ["Single points in VASP on PBEsol's structures, each stretched to the method's own bulk lattice, at 0 K and with no reconstruction. The slabs are about 18 Å thick, with 0.3 eV of smearing. The method missed our check against 13 measured step energies: r²SCAN+rVV10 was within 20% on Cu, Ag, Pt and Pb, but far off on TiN(111) and Nb(110). Its dipoles were 28% and 76% under two measured ones."], "members": [{"member": "4.5 Å, on (310)", "r²SCAN+rVV10": 303.0, "PBEsol": 285.7, "RPBE": 255.4, "LDA": 287.9}, {"member": "6.7 Å, on (210)", "r²SCAN+rVV10": 324.4, "PBEsol": 302.4, "RPBE": 272.5, "LDA": 303.4}, {"member": "11.2 Å, on (320)", "r²SCAN+rVV10": 321.9, "PBEsol": 298.7, "RPBE": 270.6, "LDA": 299.9}, {"member": "13.4 Å, on (750)", "r²SCAN+rVV10": 319.4, "PBEsol": 296.9, "RPBE": 267.7, "LDA": 298.8}], "agreement": {"margin": 3.0, "all methods": {"on_each_member's_sign": {"agree": 4, "disagree": 0}, "on_each_pair's_order": {"agree": 4, "disagree": 0, "too_close_to_tell": 2}}, "PBEsol against r²SCAN+rVV10": {"on_each_member's_sign": {"agree": 4, "disagree": 0}, "on_each_pair's_order": {"agree": 4, "disagree": 0, "too_close_to_tell": 2}, "mean_difference": -21.2, "mean_absolute_difference_as_percent_of_the_mean_size": 6.7, "mean_absolute_difference_in_changes_between_members_as_percent_of_their_mean_size": 27.3}, "RPBE against r²SCAN+rVV10": {"on_each_member's_sign": {"agree": 4, "disagree": 0}, "on_each_pair's_order": {"agree": 4, "disagree": 0, "too_close_to_tell": 2}, "mean_difference": -50.6, "mean_absolute_difference_as_percent_of_the_mean_size": 16.0, "mean_absolute_difference_in_changes_between_members_as_percent_of_their_mean_size": 19.9}, "LDA against r²SCAN+rVV10": {"on_each_member's_sign": {"agree": 4, "disagree": 0}, "on_each_pair's_order": {"agree": 4, "disagree": 0, "too_close_to_tell": 2}, "mean_difference": -19.7, "mean_absolute_difference_as_percent_of_the_mean_size": 6.2, "mean_absolute_difference_in_changes_between_members_as_percent_of_their_mean_size": 31.6}}}, {"quantity": "the step's dipole, in debye for each period", "methods_and_checks": ["Single points in VASP on PBEsol's structures, each stretched to the method's own bulk lattice, at 0 K and with no reconstruction. The slabs are about 18 Å thick, with 0.3 eV of smearing. The method missed our check against 13 measured step energies: r²SCAN+rVV10 was within 20% on Cu, Ag, Pt and Pb, but far off on TiN(111) and Nb(110). Its dipoles were 28% and 76% under two measured ones."], "members": [{"member": "4.5 Å, on (310)", "r²SCAN+rVV10": 0.326, "PBEsol": 0.302, "RPBE": 0.31, "LDA": 0.286}, {"member": "6.7 Å, on (210)", "r²SCAN+rVV10": 0.337, "PBEsol": 0.298, "RPBE": 0.309, "LDA": 0.276}, {"member": "11.2 Å, on (320)", "r²SCAN+rVV10": 0.331, "PBEsol": 0.292, "RPBE": 0.3, "LDA": 0.272}, {"member": "13.4 Å, on (750)", "r²SCAN+rVV10": 0.32, "PBEsol": 0.281, "RPBE": 0.289, "LDA": 0.261}], "agreement": {"margin": 0.02, "all methods": {"on_each_member's_sign": {"agree": 4, "disagree": 0}, "on_each_pair's_order": {"agree": 0, "disagree": 0, "too_close_to_tell": 6}}, "PBEsol against r²SCAN+rVV10": {"on_each_member's_sign": {"agree": 4, "disagree": 0}, "on_each_pair's_order": {"agree": 0, "disagree": 0, "too_close_to_tell": 6}, "mean_difference": -0.0353, "mean_absolute_difference_as_percent_of_the_mean_size": 10.7, "mean_absolute_difference_in_changes_between_members_as_percent_of_their_mean_size": null}, "RPBE against r²SCAN+rVV10": {"on_each_member's_sign": {"agree": 4, "disagree": 0}, "on_each_pair's_order": {"agree": 0, "disagree": 0, "too_close_to_tell": 6}, "mean_difference": -0.0265, "mean_absolute_difference_as_percent_of_the_mean_size": 8.1, "mean_absolute_difference_in_changes_between_members_as_percent_of_their_mean_size": null}, "LDA against r²SCAN+rVV10": {"on_each_member's_sign": {"agree": 4, "disagree": 0}, "on_each_pair's_order": {"agree": 0, "disagree": 0, "too_close_to_tell": 6}, "mean_difference": -0.0548, "mean_absolute_difference_as_percent_of_the_mean_size": 16.7, "mean_absolute_difference_in_changes_between_members_as_percent_of_their_mean_size": null}}}]}